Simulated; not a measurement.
{"formula": "LiYSiO4", "space_group": "P2_1/c", "property": "Seebeck coefficient against doping and temperature", "of": {"carriers": "holes"}, "method": {"name": "Boltzmann equation at a constant relaxation time, on r²SCAN's bands with spin–orbit coupling", "program": "The DFT code and BoltzTraP2 26.3.1", "known_error": "In our only tests with gaps over 1 eV in r²SCAN, on three oxides and TiCoSb, whose gaps reach 2.2 eV, it fell short of all 14 measured coefficients, typically by a third. Our checks add no k-points between the lines that a note describes, so a value can occasionally be off by several times what they show, above all where many bands cross near an edge, as in a supercell."}, "notes": ["Each mass is that of one parabolic band with as many holes and the same conductivity or Seebeck coefficient.", "The values without an axis are for grains of all orientations side by side. In so low a symmetry the axes are the conductivity's principal ones, which are found anew at each doping and temperature.", "While one sign of carrier conducts, the coefficient depends on how the relaxation time changes with energy, and not on its length. The second set of values has scattering in proportion to the density of states, which in doped crystals missed measurements by more, nearly always falling short, and sometimes had the wrong sign.", "Doping only moves the Fermi level in the static crystal's bands, which is crude at 10²¹ per cm³. Phonon drag and polarons are left out, and whether the crystal can be so doped or so heated isn't calculated.", "The remaining notes are on the crystal's structure and ground state.", "The gap in r²SCAN is typically 20 to 30% too narrow, by our tests."], "caution": "Some of these results are doubtful; see the notes after them.", "values": {"net_doping_per_cm3": [1e+18, 1e+19, 1e+20, 1e+21], "seebeck_coefficient_microvolt_per_K": {"300 K": [627, 430, 238, 90], "600 K": [747, 548, 352, 173], "900 K": [818, 619, 422, 232]}, "seebeck_coefficient_with_scattering_by_density_of_states_microvolt_per_K": {"300 K": [564, 366, 174, 10], "600 K": [668, 470, 273, 86], "900 K": [735, 536, 339, 146]}, "seebeck_coefficient_by_axis_microvolt_per_K": {"best conducting": {"300 K": [626, 428, 236, 81], "600 K": [736, 538, 341, 160], "900 K": [810, 611, 414, 226]}, "second": {"300 K": [637, 439, 248, 99], "600 K": [758, 560, 363, 182], "900 K": [824, 626, 428, 235]}, "third": {"300 K": [621, 423, 233, 115], "600 K": [767, 569, 374, 200], "900 K": [832, 634, 436, 246]}}, "conductivity_over_relaxation_time_1e18_per_ohm_m_s": {"300 K": [0.0096, 0.096, 0.92, 6.2], "600 K": [0.0049, 0.049, 0.48, 3.8], "900 K": [0.003, 0.03, 0.3, 2.6]}, "conductivity_over_relaxation_time_by_axis_1e18_per_ohm_m_s": {"best conducting": {"300 K": [0.018, 0.17, 1.7, 11], "600 K": [0.0085, 0.085, 0.82, 6.4], "900 K": [0.005, 0.05, 0.49, 4.3]}, "second": {"300 K": [0.0064, 0.064, 0.62, 4.5], "600 K": [0.0036, 0.036, 0.35, 2.9], "900 K": [0.0023, 0.023, 0.23, 2.0]}, "third": {"300 K": [0.0049, 0.048, 0.45, 2.9], "600 K": [0.0027, 0.026, 0.26, 2.2], "900 K": [0.0018, 0.018, 0.18, 1.6]}}, "fermi_level_below_the_valence_band_top_eV": {"300 K": [-0.13, -0.07, 0.0, 0.09], "600 K": [-0.33, -0.21, -0.09, 0.04], "900 K": [-0.57, -0.4, -0.22, -0.03]}, "conductivity_mass_in_electron_masses": {"300 K": [2.9, 2.9, 3.1, 4.6], "600 K": [5.7, 5.7, 5.9, 7.4], "900 K": [9.3, 9.3, 9.5, 11]}, "seebeck_mass_in_electron_masses": {"300 K": [2.8, 2.8, 2.9, 3.2], "600 K": [3.6, 3.6, 3.6, 3.8], "900 K": [4.1, 4.1, 4.1, 4.2]}, "highest_power_factor_over_relaxation_time_1e10_W_per_m_K2_s": {"300 K": 6.2, "600 K": 11, "900 K": 14}, "doping_at_that_power_factor_per_cm3": {"300 K": 3e+20, "600 K": 1e+21, "900 K": 1e+21}, "seebeck_coefficient_at_that_power_factor_microvolt_per_K": {"300 K": 154, "600 K": 176, "900 K": 232}, "gap_of_these_bands_eV": 5.87}, "structure": {"cell": {"a": 5.405, "b": 6.181, "c": 10.835, "beta": 113.59}, "sites": [["Li", "4e", 0.0799, 0.1337, 0.4305], ["Y", "4e", 0.4465, 0.6177, 0.6523], ["Si", "4e", 0.0947, 0.6512, 0.3588], ["O", "4e", 0.1843, 0.6633, 0.9747], ["O", "4e", 0.2252, 0.0713, 0.9447], ["O", "4e", 0.2312, 0.1402, 0.2236], ["O", "4e", 0.2393, 0.6613, 0.2518]], "relaxed_in": "r²SCAN", "starting_structure": "a calculated one from the Materials Project"}, "ground_state": {"method": "r²SCAN", "program": "dft", "energy_above_hull_meV_per_atom": 0, "magnetic_order": "none"}, "notes_on_the_results": {"notes": ["The bands have a gap of 5.87 eV, against a gap of 5.87 eV without spin–orbit coupling.", "Within 0.3 eV of their top, the valence bands have maxima at Γ (one valley), at the zone-boundary point k = (0, 0.5, 0) (one valley, 0.12 eV lower), at a point near k = (0.03, 0, −0.39) (one valley, 0.20 eV lower), at the zone-boundary point k = (0, 0, 0.5) (one valley, 0.22 eV lower) and further off at other points. Here k is in the reciprocal axes of the conventional cell. Valleys with a barrier of under 15 meV between them count as one. Where two bands cross, the interpolation can make the crossing look like a valley.", "The sums count the calculated bands' states within 1.2 eV of the band edges, with BoltzTraP2's limit on the Fermi function's argument (fd._FD_XMAX) set to 60. For the second set, our script finds the mean squared velocity at each energy in bins of 0.005 meV, on up to eight randomly shifted k-meshes.", "BoltzTraP2 interpolated the bands from 380 k-points that symmetry leaves distinct, and misses further points near the edges by about 1 meV. The crystal's lattice planes lie up to 9.9 Å apart, so each k-point near a band edge was put on a line of 12 across the zone, at right angles to those planes. As a check, the sums were repeated with lines of half as many, and with a Fourier series that is smoother from one line to the next, each time with other random shifts. That changes the given tables of Seebeck coefficients and conductivities by 3% or less, with a coefficient's size taken as at least 86 μV/K and at most 500.", "The highest power factor is sought among the dopings of 10¹⁷ to 10²¹ per cm³ that give the coefficient the carriers' own sign, and leave the Fermi level within 0.5 eV of the gap. At 900 K it is still rising at one of those limits."]}, "run_times": {"this_property": ["r²SCAN+SOC single point with band energies, 3 runs (28 atoms, 30 k-points): from 29 s (bands at 29 k-points) to 39 s (bands at 70 k-points) on 16 vCPUs (AMD EPYC), summing to 98 s.", "r²SCAN+SOC single point with band energies, 2 runs (28 atoms, 30 k-points): 82 s (bands at 136 k-points) and 2.6 min (bands at 135 k-points) on 16 vCPUs (Intel Xeon).", "BoltzTraP2, band interpolation and Boltzmann transport, 3 runs (28 atoms, 22 bands): from 47 s (380 irreducible k-points) to 49 s (236 irreducible k-points) on 4 vCPUs (AMD EPYC), summing to 2.4 min.", "BoltzTraP2, band interpolation and search for valleys (28 atoms, 22 bands, 115 irreducible k-points): 3 s on 4 vCPUs (AMD EPYC).", "Together these used 1.7 vCPU-hours."]}}